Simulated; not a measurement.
{"formula": "Ta4V2Ga3C3", "space_group": "C2/c", "property": "Bader charges", "method": {"name": "r²SCAN, with Bader's analysis of the density", "program": "our DFT code", "known_error": "In our tests on over 100 crystals, our DFT code's and VASP's mean charges of an element differed by 0.01 e in the median, and by about 0.3 e at most, in perchlorates, where our DFT code's match a calculation with all the electrons."}, "notes": ["A Bader charge is not an oxidation state: in a salt it's usually smaller, and in an alloy it also counts how the atoms share the space.", "Our own script averages the atoms' charges, and gives any maximum of the density on a bond between two like atoms of a non-metal or metalloid to those atoms.", "Electrons between the atoms, as in an electride, count as an atom's unless the density has a maximum there.", "The values leave out spin–orbit coupling."], "values": {"mean_charges_e": {"Ta": 1.38, "V": 1.2, "Ga": -0.69, "C": -1.95}, "mean_basin_volumes_Å3": {"Ta": 13.6, "V": 9.6, "Ga": 18.2, "C": 10.9}}, "structure": {"cell": {"a": 9.181, "b": 5.298, "c": 13.567, "beta": 103.06}, "sites": [["Ta", "8f", 0.1142, 0.0839, 0.0924], ["Ta", "8f", 0.2194, 0.083, 0.4076], ["V", "8f", 0.0551, 0.4171, 0.9166], ["Ga", "4e", 0, 0.8878, 0.25], ["Ga", "8f", 0.1521, 0.4316, 0.25], ["C", "4c", 0.25, 0.25, 0], ["C", "8f", 0.0819, 0.2544, 0.5]], "relaxed_in": "r²SCAN", "starting_structure": "a calculated one from the Open Quantum Materials Database"}, "ground_state": {"method": "r²SCAN", "program": "our DFT code", "energy_above_hull_meV_per_atom": 11, "magnetic_order": "none"}, "run_times": {"this_property": ["Our DFT code, r²SCAN single point with Bader charges (24 atoms, 288 k-points): 26 s on 16 vCPUs (AMD EPYC)."]}}